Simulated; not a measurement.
{"property": "capture of carriers at a defect's level", "host": "α-quartz SiO₂", "formula": "SiO2", "space_group": "P3_221", "defect": "B on a site of Si next to an interstitial Cu", "symbol": "B_Si–Cu_i", "level": "(-1/-2)", "method": "Every value is calculated by DFT, and not measured, in our plane-wave PAW DFT code. Each is under its method's name: the screened hybrid HSE06; DD-r²SCAN, which is r²SCAN with a share of 1/ε∞ = 0.417 of unscreened exact exchange; the middle-range hybrid HISS; or plain r²SCAN, whose gap is too narrow. The cell has 144 sites, on r²SCAN's lattice, with one mean-value k-point and smooth cutoffs centred on 510 eV (HSE06 and HISS) and 540 eV (DD-r²SCAN and r²SCAN). Each charge's start came from a search of many sites, shapes and spins in r²SCAN and HSE06, on an earlier build. HSE06 relaxed those starts. To find two states that a downhill path joins, one charge's structure is then given the other charge and relaxed. Each method relaxed both states at those spins, and followed each along the line through the minima, with closed shells kept unpolarised. Lower electronic states were searched for at both minima's structures, and not at the other points. The points take a looser SCF tolerance than the default, which moved a test's energy by under 0.2 meV. Where the carrier leaves its orbital on the defect, the difference of the two curves is extended as a straight line. Levels have Kumagai and Oba's correction (Phys. Rev. B 89, 195205), and count from that method's own band edges. The ions beyond the cell are added, as a second vibration that a point charge displaces, to the relaxation energies, Huang–Rhys factors, light, barriers and cross-sections. Cross-sections follow Alkauskas, Yan and Van de Walle (Phys. Rev. B 90, 075202), on each method's anharmonic curves. All take HSE06's electron–phonon coupling with the bands within 26 meV of the edge, uncorrected for the cell's charge, and a point charge's Sommerfeld factor at HSE06's harmonic mean mass. That analysis is by our own code. There is no spin–orbit coupling, dispersion term, vibrational entropy or narrowing of the gap by vibrations.", "lab_check": {"result": "This kind missed most of the marks that were set before it was compared with measurements. Only its levels passed. The figures are HSE06's, mostly for Si, Ge and GaN, and no gate oxide or silicon nitride was checked.", "levels": "Passed in HSE06 and DD-r²SCAN, and missed in the other two. 55 of 57 were found, and missed by 0.13 eV on average (10% of the gap), and by up to 0.67. DD-r²SCAN's missed by 0.13, HISS's by 0.18 and r²SCAN's by 0.28. Differences within a host missed by 0.14 eV, which is 90% of their mean size, though those over 0.2 eV had the right sign in 93% of pairs. The only three in oxides (Ga₂O₃ and ZnO) were all about 0.4 eV too shallow (34 to 71% of their depth). HSE06's gaps of GaN and AlN are 8% too narrow, and the other hybrids' 5 to 16% too wide. Oxides' gaps may be further off.", "relaxation_energies": "Missed. 20 were too large by 0.17 eV on average (53% of the measured mean), as an offset and not a factor, and the other hybrids' were larger still. In GaN about 0.07 eV of that comes from how the measured ones are defined. Changes within a host were good to 28%, and those over 0.1 eV had the right sign in 96% of pairs. Ten phonon energies were 37% too low, largely as they leave out the ions beyond the cell.", "light": "Missed. All 16 energies were too low, by 0.45 eV on average (17%; DD-r²SCAN's missed by 12% and HISS's by 11%) and by up to 1.3 in ZnO, though changes over 0.2 eV within a host all had the right sign. Ten widths in GaN were within 11% on average, but their order was unreliable.", "cross_sections": "Missed badly. 30 of 44 got a value. The 16 that release under three times their relaxation energy were off by a median factor of 10, and by up to 10⁵. The other 14 were off by a median factor of about 6,000, and by up to 10¹⁰ or more, nearly all too low, as were all 7 at attractive centres.", "barriers": "Missed. The cross-sections' own had a value for only 11, which missed by 0.02 eV on average, or as much as their size. Of the 16 classical barriers on the curves, 8 were under 0.1 eV, and the rest were 0.12 to 2.3 eV. So a high barrier or a small cross-section here doesn't show that the real capture is slow."}, "known_error": "A random sample, of 69 levels of 25 defects, was repeated in HSE06 in a cell about twice as large, at one k-point. In gaps over 2 eV the levels moved by 0.3% of the gap on average, the relaxation energies by 1.5% of their mean and the barriers by 5% of theirs. In narrower gaps those were 1.3%, 7% and 27%, the last mostly in a few cases. Cross-sections typically moved under twofold, but at worst by over 10⁵ (in Ge). By the later, fuller set of those repeats, about one in nine distances between the minima, and one in seven Huang–Rhys factors, moved by 10% or more. Searching 26 crossings in all coordinates changed their barriers by about 20% of their mean, and lowered 5 by over 0.1 eV. In a small cell, VASP's HSE06 repeated 172 sums of the two relaxation energies to 0.3% of their mean in the wider gaps, and to 0.5% in the narrower. In one more it ended in another electronic state, and was 55% higher. A barrier that rests on an extended curve is rough. Searching 61 defects again, with three times the random moves, found a lower state at 7 of their 183 stable charges (4%).", "definitions": "Q is the mass-weighted distance along the straight line from the higher charge's minimum (x = 0) to the lower's (x = 1). A charge's relaxation energy is its energy at the other's structure above its own minimum. Its phonon energy is from the cell's curvature along Q about that minimum, and its Huang–Rhys factor counts the phonons in its relaxation. A barrier on the curves is the least classical energy at which the two states meet, with the carrier at its band's edge. Tunnelling or a crossing off the line can make a real activation energy far lower, and a repulsive centre's field adds to it. Marcus's is (released − λ)²/4λ, for the mean relaxation energy λ, where the two are within twofold. A capture is inverted if it releases more than the final charge's relaxation energy. Light's energies are vertical ones, between the level and that band's edge. They're given where they lie in the gap and both charges keep the carrier on the defect, and don't show that it glows. A width is at half height, for a Gaussian. It takes one vibration along the line for all those in the cell, and so is narrower than they would give wherever soft and stiff ones both take part. A cross-section is for direct capture by many phonons alone, into one final structure, and is the coefficient over √(3kT/m), with the density-of-states mass. It leaves out capture through excited or hydrogen-like states, other vibrations, Auger capture and light, so a real one can be far larger. The carrier is taken to be in its band, though many oxides trap holes by themselves. A host's atom between the sites, with an empty site beside it, has sometimes just swung aside by about 1 Å, with its bonds whole. A small v is a vacancy.", "notes_with_values_in_HSE06_unless_they_name_another_method": ["Some of these results are doubtful; see the notes after them."], "band_gap_eV": {"HSE06": 7.82, "DD-r²SCAN": 10.58, "HISS": 8.97, "r²SCAN": 6.61}, "level_above_valence_band_eV": {"HSE06": 6.52, "DD-r²SCAN": 8.5, "HISS": 7.36, "r²SCAN": 5.58}, "distance_between_the_minima_u½Å": {"HSE06": 2.62, "DD-r²SCAN": 2.77, "HISS": 2.72, "r²SCAN": 2.57}, "longest_move_of_an_atom_Å": {"HSE06": 0.26, "DD-r²SCAN": 0.27, "HISS": 0.27, "r²SCAN": 0.25}, "part_of_each_relaxation_energy_from_ions_beyond_the_cell_eV": 0.33, "states": [{"charge": -1, "net_spin_μB": 1, "structure_in_HSE06": "One B lies on a 4-fold site of Si, with 4 O at 1.43 to 1.51 Å. One Cu lies between the sites, with 4 O at 2.07 to 2.57 Å, 1 Si at 2.34 Å and 1 B at 2.66 Å. Those two atoms are 2.66 Å apart.", "relaxation_energy_eV": {"HSE06": 1.44, "DD-r²SCAN": 1.6, "HISS": 1.56, "r²SCAN": 1.35}, "phonon_energy_meV": {"HSE06": 36, "DD-r²SCAN": 36, "HISS": 37, "r²SCAN": 35}, "Huang_Rhys_factor": {"HSE06": 33.0, "DD-r²SCAN": 37.0, "HISS": 36.0, "r²SCAN": 31.0}}, {"charge": -2, "net_spin_μB": 0, "structure_in_HSE06": "One B lies on a 4-fold site of Si, with 4 O at 1.43 to 1.50 Å. One Cu lies between the sites, with 2 O at 2.10 to 2.12 Å, 1 Si at 2.20 Å and 1 B at 2.68 Å. Those two atoms are 2.68 Å apart.", "relaxation_energy_eV": {"HSE06": 1.57, "DD-r²SCAN": 1.73, "HISS": 1.71, "r²SCAN": 1.46}, "phonon_energy_meV": {"HSE06": 40, "DD-r²SCAN": 40, "HISS": 41, "r²SCAN": 40}, "Huang_Rhys_factor": {"HSE06": 33.0, "DD-r²SCAN": 37.0, "HISS": 37.0, "r²SCAN": 31.0}}], "electron_capture": {"reaction": "B_Si–Cu_i(-1) + e⁻ → B_Si–Cu_i(-2)", "centre": "repulsive", "energy_released_eV": {"HSE06": 1.31, "DD-r²SCAN": 2.08, "HISS": 1.61, "r²SCAN": 1.03}, "barrier_on_the_curves_eV": {"HSE06": 0.01, "DD-r²SCAN": 0.02, "HISS": 0.0, "r²SCAN": 0.03}, "Marcus's_barrier_eV": {"HSE06": 0.01, "DD-r²SCAN": 0.03, "HISS": 0.0, "r²SCAN": 0.03}, "emitted_light_eV": {"DD-r²SCAN": 0.35}, "absorbed_light_that_frees_the_carrier_eV": {"HSE06": 2.75, "DD-r²SCAN": 3.67, "HISS": 3.18, "r²SCAN": 2.38}, "doubts_on_the_cross_section": "A point charge overstates the repulsion of so heavy or weakly screened a carrier.", "direct_multiphonon_cross_section_at_300_K_cm²": {"HSE06": 2.1e-18, "DD-r²SCAN": 2.3e-18, "HISS": 3e-18, "r²SCAN": 1e-18}, "its_range_among_the_hybrids_in_decades": 0.2, "in_HSE06": {"coupling_eV_per_u½Å": 0.1, "coupling_taken_at": "B_Si–Cu_i(-2)", "Sommerfeld_factor_at_300_K": 3.5e-05, "coefficient_at_300_K_cm³_per_s": 3.5e-11, "cross_section_cm²": {"150 K": 1e-19, "450 K": 8e-18}, "its_activation_energy_near_300_K_eV": 0.1}}, "hole_capture": {"reaction": "B_Si–Cu_i(-2) + h⁺ → B_Si–Cu_i(-1)", "centre": "attractive", "energy_released_eV": {"HSE06": 6.52, "DD-r²SCAN": 8.5, "HISS": 7.36, "r²SCAN": 5.58}, "barrier_on_the_curves_eV": {"HSE06": "over 2.5", "DD-r²SCAN": "over 2.5", "HISS": "over 2.5", "r²SCAN": "over 2.5"}, "Marcus's_barrier_eV": {"HSE06": "over 2.5", "DD-r²SCAN": "over 2.5", "HISS": "over 2.5", "r²SCAN": "over 2.5"}, "emitted_light_eV": {"HSE06": 5.07, "DD-r²SCAN": 6.91, "HISS": 5.8, "r²SCAN": 4.22}, "its_width_at_0_K_eV": {"HSE06": 0.66, "DD-r²SCAN": 0.68, "HISS": 0.68, "r²SCAN": 0.64}, "absorbed_light_that_frees_the_carrier_eV": {"DD-r²SCAN": 10.23}, "doubts_on_the_cross_section": "In HSE06 the capture releases over three times its relaxation energy, where one vibration gives far too little, and other routes usually take over. An attractive centre often captures much faster through its hydrogen-like states.", "direct_multiphonon_cross_section_at_300_K_cm²": {"HSE06": "under 1e-24", "DD-r²SCAN": "under 1e-24", "HISS": "under 1e-24", "r²SCAN": "under 1e-24"}, "in_HSE06": {"coupling_eV_per_u½Å": 0.0063, "coupling_taken_at": "B_Si–Cu_i(-2)", "Sommerfeld_factor_at_300_K": 130.0}}, "agreement_between_methods": {"the_level_lies": {"in the gap's upper half": "HSE06, DD-r²SCAN, HISS and r²SCAN"}, "the_lower_barrier_on_the_curves_is": {"the electron's": "HSE06, DD-r²SCAN, HISS and r²SCAN"}, "the_electron's_capture_is": {"not inverted": "HSE06, HISS and r²SCAN", "inverted": "DD-r²SCAN"}, "the_hole's_capture_is": {"inverted": "HSE06, DD-r²SCAN, HISS and r²SCAN"}, "range_of_λ_among_the_hybrids_as_percent_of_its_mean": 10}, "atoms_in_HSE06": {"orbital_that_takes_the_carrier": "By Löwdin's projections at x = 0.5 and one k-point, which can make like atoms differ, it has 35% on Cu1 (mostly s), 27% on Si1 (mostly p), 12% on O5 (mostly p) and 12% on O6 (mostly p), and 1% on the half of the atoms that is furthest from the defect.", "columns": "atom | place at x = 0, in Å from the defect's middle | move to x = 1, in Å | moments at x = 0 and 1, in μB | Bader charges likewise", "nearest_atoms": ["B1 | 1.33 0.00 0.00 | 0.04 -0.01 0.00 | 0.00 0.00 | 2.46 2.47", "Cu1 | -1.33 0.00 0.00 | 0.02 -0.01 0.02 | 0.28 0.00 | 0.35 0.07", "O1 | 2.12 -0.56 1.05 | 0.07 0.00 -0.01 | 0.00 0.00 | -1.66 -1.66", "O2 | 2.12 0.57 -1.04 | 0.04 0.00 0.00 | 0.00 0.00 | -1.66 -1.66", "O3 | 0.37 1.01 0.60 | 0.06 -0.01 0.01 | 0.01 0.00 | -1.62 -1.64", "O4 | 0.38 -1.01 -0.60 | 0.07 -0.01 0.01 | 0.01 0.00 | -1.62 -1.64", "Si1 | -3.67 0.01 0.00 | 0.15 0.00 0.00 | 0.24 0.00 | 2.95 2.53", "O5 | -3.26 0.77 -1.48 | -0.21 0.06 -0.12 | 0.15 0.00 | -1.65 -1.67", "O6 | -3.28 -0.75 1.49 | -0.23 -0.06 0.12 | 0.14 0.00 | -1.65 -1.67", "O7 | -4.65 -1.16 -0.62 | 0.06 0.00 0.01 | 0.01 0.00 | -1.67 -1.67", "O8 | -4.66 1.17 0.62 | 0.07 0.02 -0.02 | 0.01 0.00 | -1.67 -1.67"]}, "curves_in_HSE06": {"columns": "x | Q in u½Å | the cell's energy in eV above its own minimum, of B_Si–Cu_i(-1) | of B_Si–Cu_i(-2). Brackets mark a point that the curve leaves out, as one charge's electrons are changing their state there or before it, and a dash one that wasn't obtained.", "points": ["-2.11 | -5.52 | (2.654) | –", "-1.24 | -3.24 | 1.283 | (3.721)", "-0.77 | -2.01 | 0.573 | (2.972)", "-0.36 | -0.94 | 0.133 | 2.076", "0.00 | 0.00 | 0.000 | 1.234", "0.25 | 0.65 | 0.068 | 0.722", "0.50 | 1.31 | 0.276 | 0.329", "0.75 | 1.96 | 0.624 | 0.084", "1.00 | 2.62 | 1.112 | 0.000", "1.33 | 3.47 | 1.949 | 0.142", "1.67 | 4.37 | 3.068 | 0.596", "2.03 | 5.32 | 4.477 | 1.389", "2.42 | 6.35 | 6.230 | 2.583"]}, "host_crystal": {"primitive_cell_Å": ["4.9192 0.0000 0.0000", "-2.4596 4.2602 0.0000", "0.0000 0.0000 5.4160"], "supercell_matrix": [[-2, 1, 0], [-2, -3, 0], [2, 1, 2]], "nearest_image_Å": 13, "means_over_directions_in_r²SCAN": {"optical_permittivity": 2.4, "static_permittivity": 4.5, "mean_longitudinal_optical_phonon_meV": 124}, "masses_of_one_band_and_valley_in_HSE06": {"electron": {"density_of_states": 0.49, "harmonic_mean": 0.49}, "hole": {"density_of_states": 4.2, "harmonic_mean": 3.0}}}, "notes_on_the_results": {"notes_with_values_in_HSE06_unless_they_name_another_method": ["B_Si–Cu_i(-1) is never the lowest charge (a negative U), by at least 0.54 eV: 0 and -2 are equal at 6.62 eV from the valence band's edge.", "This B_Si–Cu_i(-2) lies 0.43 eV above the lowest that was found at that charge, and so is metastable. The level between the two charges' lowest states is at 6.08 eV from the valence band's edge.", "A level that involves a strongly relaxed state can depend on the cell. "]}, "run_times": ["HSE06 relaxation and search for lower electronic states in our DFT code, 4 runs (145 atoms): 18 to 28 s each on one H100.", "HSE06 in our DFT code: both charges' relaxations, the points of both curves, and the searches for lower electronic states (145 atoms): 142 s on one H100.", "HSE06 relaxation of the perfect supercell, and band edges in the primitive cell, in our DFT code (144 atoms): 15 s on one H200.", "HSE06 electron–phonon couplings with the band edges in our DFT code (145 atoms): 116 s on one H100.", "DD-r²SCAN in our DFT code: both charges' relaxations, the points of both curves, and the searches for lower electronic states (145 atoms): 187 s on one H100.", "DD-r²SCAN relaxation of the perfect supercell, and band edges in the primitive cell, in our DFT code (144 atoms): 14 s on one H200.", "HISS in our DFT code: both charges' relaxations, the points of both curves, and the searches for lower electronic states (145 atoms): 212 s on one H100.", "HISS relaxation of the perfect supercell, and band edges in the primitive cell, in our DFT code (144 atoms): 24 s on one H200.", "r²SCAN in our DFT code: both charges' relaxations, the points of both curves, and the searches for lower electronic states (145 atoms): 623 s on 32 vCPUs (AMD EPYC 9755).", "r²SCAN relaxation of the perfect supercell, and band edges in the primitive cell, in our DFT code (144 atoms): 10 s on 32 vCPUs (AMD EPYC)."]}